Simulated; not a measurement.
{"material": "amorphous Hf₅₃Y₄₇ oxynitride with 10% N", "nominal_atomic_percent": {"Hf": 19.77, "N": 6.27, "O": 56.43, "Y": 17.53}, "how_its_cells_were_made": "The learned potential PET-MAD-S 1.6 cooled 6 melts of about 101 atoms (starting temperature 4400 to 4500 K) at 97 to 290 K/ps, with its pressure corrected to DFT's, to 45% of their starting temperature, and then to 300 K in a few ps. VASP, in r²SCAN+rVV10 without spin, then relaxed each glass's atoms and volume at 0 K. Springs kept the hot anions from pairing. So fast a quench leaves more disorder than a real glass has, and the composition may really crystallise or unmix.", "cells": 6, "density": {"method": "The volume that VASP's r²SCAN+rVV10 gave after the learned potential's quench.", "known_error": "It was 4% from the measured density (root mean square) in 45 oxide glasses and dense films.", "g_per_cm3": 7.5}, "thermal_conductivity": {"method": "Calculated by the harmonic theory of Allen and Feldman, in r²SCAN+rVV10 without spin, by our plane-wave PAW DFT code. That relaxed each cell's atoms again at its volume, to 0.003 eV/Å, and found its force constants by perturbation theory, at 500 eV and Γ. They were interpolated to 4×4×4 wavevectors, with the long-ranged forces of the Born charges. A mode's diffusivity sums its couplings to the others by the heat flux, and we gave that sum's delta function a Gaussian's standard deviation of 1 meV, which is four spacings of the lower half of the modes. The modes have Bose–Einstein statistics, and the structure is frozen at every temperature. Anharmonicity, the long free paths of sound waves, any electrons' heat and a film's interfaces are left out.", "known_error": "It usually reads low, and it failed its check on films. For about 55 bulk oxide glasses at room temperature, it gave a median 0.8 of the measured value, and 0.65 to 1.1 for eight in ten. About a quarter of those were measured as diffusivities, which we multiplied by our own heat capacities. For 19 oxide and nitride films the median was 0.8 too, but that range was 0.5 to 1.6, and it predicted the changes between one laboratory's films no better than assuming none. In–Zn and In–Ga–Zn oxides read 0.45 to 0.75, and no oxide of Hf or Zr could be checked. Other temperatures are nearly unchecked, and the cold values can be much lower still, as Si₃N₄'s was at 100 K.", "numerical_tests": "In tests on three to fourteen oxide cells each, other k-points, a higher cutoff or HSE06 moved the value at 300 K by under 2%. Twice the atoms moved Al₂O₃'s by 2%, and SiO₂'s by −1 ± 8%. VASP's force constants, with our own sum, agreed within 3% in two cells.", "cautions": ["Some of these results are doubtful; see the notes after them."], "at_300_k_w_per_m_k": 0.827, "its_standard_error_over_the_cells": 0.01, "by_cell_at_300_k_w_per_m_k": {"1": 0.793, "2": 0.795, "3": 0.833, "4": 0.875, "5": 0.84, "6": 0.825}, "thermal_diffusivity_at_300_k_mm2_per_s": 0.344, "by_temperature_w_per_m_k": {"100 K": 0.43, "150 K": 0.585, "200 K": 0.696, "250 K": 0.773, "300 K": 0.827, "400 K": 0.892, "500 K": 0.927, "600 K": 0.948}, "notes_on_the_results": {"cautions": ["In cell 3, some interpolated modes away from Γ are imaginary, and are left out."]}}, "minimum_thermal_conductivity": {"method": "Cahill and Pohl's formula, for comparison, with the speeds of sound from Voigt's averages of VASP's r²SCAN+rVV10 elastic constants. For those a learned potential proposed how the ions follow a strain.", "known_error": "For about 75 oxides and nitrides, the value at 300 K was a median 1.0 times the measured one, and 0.7 to 1.6 for eight in ten. Such cells' Young's moduli average about a fifth under the measured ones, so the speeds are probably a tenth low.", "longitudinal_and_transverse_speeds_km_per_s": [4.94, 2.54], "at_300_k_w_per_m_k": 0.89, "at_high_temperature_w_per_m_k": 0.98}, "thermodynamics": {"method": "Our harmonic sums over the same r²SCAN+rVV10 modes of our DFT code, at constant volume.", "known_error": "They weren't checked against measurements. They leave out anharmonicity, expansion, the glass transition and the configurational entropy.", "heat_capacity_j_per_g_k": {"100 K": 0.139, "150 K": 0.206, "200 K": 0.257, "250 K": 0.294, "300 K": 0.32, "400 K": 0.353, "500 K": 0.371, "600 K": 0.382}, "vibrational_entropy_at_300_k_j_per_k_and_mole_of_atoms": 21.2, "zero_point_energy_mev_per_atom": 63.2}, "vibrations": {"method": "Our sums over the same harmonic r²SCAN+rVV10 modes and Allen–Feldman diffusivities of our DFT code, with the cells pooled. A participation ratio is 1 where all atoms share a mode's energy equally.", "known_error": "They weren't checked against measurements. In four cells of various glasses, VASP's wavenumbers agreed within about 5 cm⁻¹ (root mean square). So small a cell describes the lowest band poorly, and overstates a localised mode's participation ratio.", "columns": ["per cent of the modes", "their mean diffusivity in mm²/s", "per cent of the conductivity at 300 K", "their mean participation ratio at Γ", "per cent of the infrared intensity at Γ, by the Born charges of every cell"], "by_wavenumber_per_cm": {"0 to 50": [1.8, 0.882, 5.9, 0.18, 0.2], "50 to 100": [8.2, 0.498, 15.0, 0.25, 1.1], "100 to 150": [11.1, 0.417, 16.7, 0.28, 2.0], "150 to 200": [9.6, 0.378, 12.8, 0.33, 4.0], "200 to 250": [9.0, 0.297, 9.1, 0.35, 6.9], "250 to 300": [8.0, 0.264, 6.8, 0.35, 12.7], "300 to 350": [7.2, 0.279, 6.1, 0.33, 18.4], "350 to 400": [7.2, 0.293, 6.1, 0.31, 16.7], "400 to 450": [7.2, 0.298, 5.7, 0.3, 10.7], "450 to 500": [7.1, 0.29, 5.1, 0.3, 9.2], "500 to 550": [6.6, 0.276, 4.1, 0.29, 7.2], "550 to 600": [5.1, 0.27, 2.8, 0.28, 4.7], "600 to 650": [3.9, 0.248, 1.8, 0.24, 2.5], "650 to 700": [2.8, 0.241, 1.1, 0.21, 1.4], "700 to 750": [3.0, 0.166, 0.7, 0.16, 1.2], "750 to 800": [1.6, 0.069, 0.1, 0.07, 0.7], "800 to 850": [0.5, 0.035, 0.0, 0.04, 0.2], "850 to 900": [0.1, 0.03, 0.0, 0.02, 0.1]}}, "dielectric_response": {"method": "Perturbation theory in r²SCAN+rVV10 by our DFT code, on a shifted 2×2×2 mesh, with the ions' part from the harmonic modes at Γ. One soft mode can dominate that part in a cell, so these are medians over every cell.", "known_error": "These weren't themselves checked against measurements. In 356 oxide cells both constants were a median 2% above those of a method in VASP, whose static constant erred by about 25% against measured oxides. That one was 1.6 to 1.8 times too high for five of nine films with much La or Zr, and only 0.4 to 0.6 of the four highest measured constants, those of Nb₂O₅, SrTa₂O₆, LaLuO₃ and a bismuth borate.", "electronic_dielectric_constant": 4.41, "static_dielectric_constant": 21.6, "mean_born_charges_e": {"Hf": 4.78, "N": -3.07, "O": -2.52, "Y": 3.83}}, "notes_on_the_results": {"remarks": ["1 of the 6 melts showed Bragg peaks at first, and ended amorphous only when cooled again, faster."]}, "run_times": ["r²SCAN+rVV10 relaxation, perturbation theory with a field and Allen–Feldman sums in our DFT code, 6 runs (99 to 102 atoms): 651 to 852 s each on 16 vCPUs (AMD EPYC)."]}